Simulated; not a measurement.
{"formula": "LiNbO3", "space_group": "R3c", "property": "phonon-limited carrier mobility", "of": {"carriers": "electrons"}, "method": {"name": "Iterated Boltzmann equation with all phonons and electron–phonon matrix elements in PBEsol at the structure given, dipoles and quadrupoles included, on bands that our own script fitted to HSE06's, with spin–orbit coupling in the bands but not in the permittivities", "program": "ABINIT 10.8.3, and our DFT code for HSE06's bands", "known_error": "It leaves out defects and polarons, and in our tests on oxides of early transition metals, for KTaO₃'s and anatase's electrons, it gave five and eight times the measured mobilities."}, "notes": ["The conductivity mass is the harmonic mean over three axes.", "Values without an axis are means over directions.", "The remaining notes are on the crystal's structure and ground state.", "In a wide-gap oxide of Ti, V, Nb, Ta, Mo or W, the gap in r²SCAN is typically 0 to 15% below the measured edge of absorption, by our tests."], "caution": "Some of these results are doubtful; see the notes after them.", "structure": {"cell": {"a": 5.138, "c": 13.885}, "sites": [["Li", "6a", 0, 0, 0], ["Nb", "6a", 0, 0, 0.218], ["O", "18b", 0.0448, 0.3436, 0.281]], "relaxed_in": "r²SCAN", "starting_structure": "a measured one from the Crystallography Open Database"}, "values": {"drift_mobility_300K_cm2_per_V_s": 8.0, "drift_mobility_by_axis_300K_cm2_per_V_s": {"a": 7.0, "c": 10}, "weighted_mobility_300K_cm2_per_V_s": 86, "diffusion_coefficient_300K_cm2_per_s": 0.21, "momentum_relaxation_time_300K_fs": 6.7, "acoustic_branches_share_of_resistance_to_nearest_5_percent": null, "conductivity_mass_300K_in_electron_masses": 1.5, "conductivity_mass_by_axis_300K_in_electron_masses": {"a": 1.7, "c": 1.1}, "density_of_states_mass_of_all_valleys_300K_in_electron_masses": 4.9, "effective_density_of_states_300K_1e19_per_cm3": 27, "modelled_seebeck_coefficient_at_1e18_per_cm3_300K_microvolt_per_K": -650, "modelled_highest_power_factor_300K_microwatt_per_cm_K2": 10, "electronic_permittivity": 4.6, "static_permittivity": 33.4, "highest_phonon_energy_meV": 110}, "measured": ["The measured static permittivity is 26.5, along c, at constant strain, at about 296 K, from the permittivity at constant stress, on a single crystal of nearly congruent composition (Kushibiki et al., Journal of Applied Physics, 2002).", "The measured static permittivity is 45, in the basal plane, at constant strain, at about 296 K, from the permittivity at constant stress, on a single crystal of nearly congruent composition (Kushibiki et al., Journal of Applied Physics, 2002).", "The measured electronic permittivity is 4.6, along c (quoted by Li et al., Scientific Reports, 2016).", "A static permittivity can change greatly with temperature where a phonon is soft."], "ground_state": {"method": "r²SCAN", "program": "our DFT code", "energy_above_hull_meV_per_atom": 0, "magnetic_order": "none"}, "notes_on_the_results": {"notes": ["Along at least one direction, the mobility isn't converged.", "The power factor isn't converged with the carriers' mesh of wavevectors.", "Of the electrons, 65% lie in six valleys near k = (0.25, 0.38, 1) in the cell's reciprocal vectors and 35% in six valleys near k = (0, 0.13, 0.12) in the cell's reciprocal vectors (28 meV further from the gap). HSE06 can misplace one valley against another by 0.1 eV, which could change the mobility severalfold. The valleys' places and number are PBEsol's.", "The acoustic phonons (the three lowest branches) cause about 10% of the resistance, as found by a run with them alone.", "The permittivities are PBEsol's, with its gap widened by 1.48 eV, as much as HSE06 widens it between PBEsol's edges. 1/ε∞ − 1/ε₀, together with the polar phonons' energy, sets how strongly those of long wavelength scatter. At shorter wavelengths the scattering keeps more of PBEsol's own screening.", "The Seebeck coefficient and the power factor are from a model with these carriers alone, in which the conductivity is a power of the energy, fitted to the Boltzmann equation's solution. The power factor is the highest within the doping that the model covers, at about 3 × 10²⁰ per cm³. The model leaves out scattering by dopants, screening by their carriers, and phonon drag. In our tests on 19 samples of seven crystals, within the doping that it covers, it gave 0.3 to 1.4 times the measured Seebeck coefficients, and typically 0.8 times. It gave 1.2 to 6 times four measured power factors. Whether a crystal with so wide a gap can be doped that far isn't calculated. With a third as many wavevectors the power factor is 36% higher, so it isn't converged. On that mesh the mobility changes the other way, so the difference comes from the model's fitted exponent or the density-of-states mass.", "With PBEsol's own bands (conductivity mass 1.5 mₑ) and electronic permittivity (5.3), the mobility would be about 0.88 times as high. With a third as many wavevectors for the carriers, the mobility is 14% lower, so a finer mesh would probably raise it further. That is for the mean. The coarser mesh gives 6.9 in every direction, so the mobility isn't converged along c. That coarser mesh, or one like it, gave the acoustic phonons' share and the values on PBEsol's own bands, which may be far off, so the share isn't among the values.", "The electrons are scattered so strongly that they may be trapped as polarons and hop. Their mobility would then be far lower than this.", "So large a static permittivity rests on soft harmonic phonons, in a functional that didn't relax the structure, and may be far off. Seven such crystals got 0.5 to 4.7 times their measured values, and typically 1.2 times."]}, "run_times": {"this_property": ["ABINIT, PBEsol search for band valleys with its ground state (10 atoms, bands with spin–orbit coupling): 35 min on 32 vCPUs (AMD EPYC).", "ABINIT, PBEsol DFPT electron–phonon coupling with its ground state and iterative Boltzmann mobilities (10 atoms, 3×3×3 q-mesh, k-meshes up to 16×16×16 near the band edge, bands with spin–orbit coupling): 6.7 h on 60 vCPUs (Intel Xeon)."]}}